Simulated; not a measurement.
{"material": "amorphous Ge₀.₆Hf₀.₄O₂ on GaN", "family": "amorphous insulators on GaN and silicon carbide", "design": {"channel": "GaN", "host": "Ge", "guest": "Hf", "share": 0.4, "nitrogen": 0}, "what": "one periodic stack of amorphous Ge₀.₆Hf₀.₄O₂ and GaN(0001), with two interfaces", "formula": "Ga120Hf15Ge23H18N120O85", "method": "Quenched from the melt with the learned potential PET-MAD, and partly relaxed in r²SCAN with the channel's inner planes held. The barriers use this stack's line-up, HSE06 edges for the channel, and dielectric-dependent PBE0 edges for the vibrating glass. The channel is two mirrored halves, whose backs are capped with hydrogen and face each other across a gap.", "check_against_measurements": {"summary": "Barriers for holes were compared with 18 photoemission values from three groups, mostly of simple oxides on GaN. A change of insulator within one group's values was 0.63 eV off, against 1.03 eV for predicting no change, but among the metal oxides alone it was hardly better than predicting no change. Barriers for electrons failed the same check (1.6 eV off, no better than no change), and oxynitrides, the interface's own dipole and the other properties are unchecked.", "properties": {"barrier for holes": {"bar": "missed, with an error in a change of 0.63 eV, where 0.5 was allowed and predicting no change gives 1.03", "least_change_taken_as_resolved": "0.65 eV"}}, "failed": {"barrier for electrons": "an error in a change of 1.63 eV, against a bar of 0.50 and 1.60 for predicting no change"}}, "known_limit": "Against 12 measured cases on GaN and SiC, ten of this method's conduction edges were within about 0.8 eV, as often high as low. MgO's was about 3 eV too low, and that of an oxide of Al and Ti 1.5 eV too high. So a change in the barrier for electrons between insulators was no better than predicting none.", "caveats": ["By our own rule, a cell is partly crystallised if its cations' strongest Bragg peak is over half a perfect crystal's. Glassy ones have 0.15 to 0.4 of it, and some lie between.", "The hybrid's gaps of these glasses can miss those of real films by about 2 eV either way. Silica's is 9.9 eV against a measured 8.9 (Afanas'ev and Stesmans, 2000), and MgO's barriers on GaN are 2.3 eV for holes and 0.1 for electrons, against a measured 1.2 and 2.8 (Supardan and colleagues, 2019)."], "quench_ps": 13.8, "partly_crystallised": false, "strongest_bragg_peak_of_the_cations": 0.258, "barriers_ev": {"electrons": 1.025, "holes": 1.685}, "r2scan_gap_at_one_k_point_ev": 1.956, "largest_force_left_ev_angstrom": 0.085, "structure_from_learned_potential": {"lattice_angstrom": [[9.567, 5.524, 0.0], [-9.567, 5.524, 0.0], [0.0, 0.0, 46.842]], "sites_fractional": [["Ga", 0.0045, 0.5066, 0.5932], ["Ga", 0.1758, 0.8436, 0.597], ["Ga", 0.0046, 0.0032, 0.5995], ["Ga", 0.1726, 0.3376, 0.5977], ["Ga", 0.3335, 0.6647, 0.5997], ["Ga", 0.3372, 0.1724, 0.5964], ["Ga", 0.5087, 0.5088, 0.5976], ["Ga", 0.6708, 0.8409, 0.6006], ["Ga", 0.5008, 0.0014, 0.5997], ["Ga", 0.6686, 0.3331, 0.5989], ["Ga", 0.8368, 0.6748, 0.5984], ["Ga", 0.84, 0.1678, 0.6015], ["N", 0.1706, 0.6734, 0.5846], ["N", 0.3401, 0.0066, 0.5831], ["N", 0.167, 0.1694, 0.5846], ["N", 0.3379, 0.5021, 0.5847], ["N", 0.4993, 0.8324, 0.5865], ["N", 0.5074, 0.3411, 0.5847], ["N", 0.6742, 0.6774, 0.5844], ["N", 0.8393, 0.0042, 0.5855], ["N", 0.6732, 0.1669, 0.5865], ["N", 0.8364, 0.5062, 0.5855], ["N", 0.0044, 0.8379, 0.5852], ["N", 0.0041, 0.3388, 0.5855], ["Ga", 0.1686, 0.6687, 0.5427], ["Ga", 0.3349, 0.0009, 0.5427], ["Ga", 0.1661, 0.1662, 0.5432], ["Ga", 0.3341, 0.5005, 0.5434], ["Ga", 0.5002, 0.8333, 0.5444], ["Ga", 0.5011, 0.3346, 0.5433], ["Ga", 0.6677, 0.669, 0.5433], ["Ga", 0.834, 0.0003, 0.5441], ["Ga", 0.6676, 0.1659, 0.5444], ["Ga", 0.8323, 0.5008, 0.5431], ["Ga", 0.0003, 0.8343, 0.5435], ["Ga", 0.9998, 0.3321, 0.5432], ["N", 0.0, 0.5, 0.5299], ["N", 0.1667, 0.8333, 0.5299], ["N", 0.0, 0.0, 0.5299], ["N", 0.1667, 0.3333, 0.5299], ["N", 0.3333, 0.6667, 0.5299], ["N", 0.3333, 0.1667, 0.5299], ["N", 0.5, 0.5, 0.5299], ["N", 0.6667, 0.8333, 0.5299], ["N", 0.5, 0.0, 0.5299], ["N", 0.6667, 0.3333, 0.5299], ["N", 0.8333, 0.6667, 0.5299], ["N", 0.8333, 0.1667, 0.5299], ["Ga", 0.0, 0.5, 0.4881], ["Ga", 0.1667, 0.8333, 0.4881], ["Ga", 0.0, 0.0, 0.4881], ["Ga", 0.1667, 0.3333, 0.4881], ["Ga", 0.3333, 0.6667, 0.4881], ["Ga", 0.3333, 0.1667, 0.4881], ["Ga", 0.5, 0.5, 0.4881], ["Ga", 0.6667, 0.8333, 0.4881], ["Ga", 0.5, 0.0, 0.4881], ["Ga", 0.6667, 0.3333, 0.4881], ["Ga", 0.8333, 0.6667, 0.4881], ["Ga", 0.8333, 0.1667, 0.4881], ["N", 0.1667, 0.6667, 0.4744], ["N", 0.3333, 1.0, 0.4744], ["N", 0.1667, 0.1667, 0.4744], ["N", 0.3333, 0.5, 0.4744], ["N", 0.5, 0.8333, 0.4744], ["N", 0.5, 0.3333, 0.4744], ["N", 0.6667, 0.6667, 0.4744], ["N", 0.8333, 1.0, 0.4744], ["N", 0.6667, 0.1667, 0.4744], ["N", 0.8333, 0.5, 0.4744], ["N", 0.0, 0.8333, 0.4744], ["N", 1.0, 0.3333, 0.4744], ["Ga", 0.1667, 0.6667, 0.4327], ["Ga", 0.3333, 1.0, 0.4327], ["Ga", 0.1667, 0.1667, 0.4327], ["Ga", 0.3333, 0.5, 0.4327], ["Ga", 0.5, 0.8333, 0.4327], ["Ga", 0.5, 0.3333, 0.4327], ["Ga", 0.6667, 0.6667, 0.4327], ["Ga", 0.8333, 1.0, 0.4327], ["Ga", 0.6667, 0.1667, 0.4327], ["Ga", 0.8333, 0.5, 0.4327], ["Ga", 0.0, 0.8333, 0.4327], ["Ga", 1.0, 0.3333, 0.4327], ["N", 0.0, 0.5, 0.419], ["N", 0.1667, 0.8333, 0.419], ["N", 0.0, 0.0, 0.419], ["N", 0.1667, 0.3333, 0.419], ["N", 0.3333, 0.6667, 0.419], ["N", 0.3333, 0.1667, 0.419], ["N", 0.5, 0.5, 0.419], ["N", 0.6667, 0.8333, 0.419], ["N", 0.5, 0.0, 0.419], ["N", 0.6667, 0.3333, 0.419], ["N", 0.8333, 0.6667, 0.419], ["N", 0.8333, 0.1667, 0.419], ["Ga", 0.0, 0.5, 0.3772], ["Ga", 0.1667, 0.8333, 0.3772], ["Ga", 0.0, 0.0, 0.3772], ["Ga", 0.1667, 0.3333, 0.3772], ["Ga", 0.3333, 0.6667, 0.3772], ["Ga", 0.3333, 0.1667, 0.3772], ["Ga", 0.5, 0.5, 0.3772], ["Ga", 0.6667, 0.8333, 0.3772], ["Ga", 0.5, 0.0, 0.3772], ["Ga", 0.6667, 0.3333, 0.3772], ["Ga", 0.8333, 0.6667, 0.3772], ["Ga", 0.8333, 0.1667, 0.3772], ["N", 0.1667, 0.6667, 0.3635], ["N", 0.3333, 1.0, 0.3635], ["N", 0.1667, 0.1667, 0.3635], ["N", 0.3333, 0.5, 0.3635], ["N", 0.5, 0.8333, 0.3635], ["N", 0.5, 0.3333, 0.3635], ["N", 0.6667, 0.6667, 0.3635], ["N", 0.8333, 1.0, 0.3635], ["N", 0.6667, 0.1667, 0.3635], ["N", 0.8333, 0.5, 0.3635], ["N", 0.0, 0.8333, 0.3635], ["N", 1.0, 0.3333, 0.3635], ["H", 0.3333, 1.0, 0.3418], ["H", 0.1667, 0.1667, 0.3418], ["H", 0.3333, 0.5, 0.3418], ["H", 0.5, 0.8333, 0.3418], ["H", 0.6667, 0.6667, 0.3418], ["H", 0.6667, 0.1667, 0.3418], ["H", 0.8333, 0.5, 0.3418], ["H", 0.0, 0.8333, 0.3418], ["H", 1.0, 0.3333, 0.3418], ["Ga", 0.0008, 0.4983, 0.9992], ["Ga", 0.1581, 0.8247, 0.9986], ["Ga", 0.0019, 0.9988, 0.0022], ["Ga", 0.1641, 0.3305, 0.0011], ["Ga", 0.3321, 0.6663, 0.9993], ["Ga", 0.3301, 0.1629, 0.0021], ["Ga", 0.499, 0.4992, 1.0], ["Ga", 0.6681, 0.8335, 0.9978], ["Ga", 0.4967, 0.9968, 0.0], ["Ga", 0.6647, 0.33, 0.9993], ["Ga", 0.8322, 0.6706, 0.9978], ["Ga", 0.8279, 0.1619, 0.0005], ["N", 0.1652, 0.6635, 0.0137], ["N", 0.3271, 0.9931, 0.0128], ["N", 0.1661, 0.1671, 0.015], ["N", 0.3303, 0.4974, 0.0131], ["N", 0.5013, 0.8312, 0.0133], ["N", 0.498, 0.3308, 0.0143], ["N", 0.6646, 0.6671, 0.013], ["N", 0.8331, 0.9987, 0.0136], ["N", 0.6642, 0.1642, 0.0141], ["N", 0.8332, 0.5015, 0.0116], ["N", 0.9983, 0.8311, 0.0145], ["N", 0.9964, 0.3292, 0.0137], ["Ga", 0.1667, 0.6664, 0.055], ["Ga", 0.3322, 0.9982, 0.055], ["Ga", 0.1667, 0.167, 0.0562], ["Ga", 0.3334, 0.5001, 0.055], ["Ga", 0.5008, 0.8328, 0.0548], ["Ga", 0.5003, 0.3335, 0.0554], ["Ga", 0.667, 0.6675, 0.0546], ["Ga", 0.8327, 0.9994, 0.0553], ["Ga", 0.6663, 0.1666, 0.0554], ["Ga", 0.8334, 0.5008, 0.0542], ["Ga", 0.9999, 0.8323, 0.0554], ["Ga", 0.9994, 0.3329, 0.0553], ["N", 0.0, 0.5, 0.0691], ["N", 0.1667, 0.8333, 0.0691], ["N", 0.0, 0.0, 0.0691], ["N", 0.1667, 0.3333, 0.0691], ["N", 0.3333, 0.6667, 0.0691], ["N", 0.3333, 0.1667, 0.0691], ["N", 0.5, 0.5, 0.0691], ["N", 0.6667, 0.8333, 0.0691], ["N", 0.5, 0.0, 0.0691], ["N", 0.6667, 0.3333, 0.0691], ["N", 0.8333, 0.6667, 0.0691], ["N", 0.8333, 0.1667, 0.0691], ["Ga", 0.0, 0.5, 0.1109], ["Ga", 0.1667, 0.8333, 0.1109], ["Ga", 0.0, 0.0, 0.1109], ["Ga", 0.1667, 0.3333, 0.1109], ["Ga", 0.3333, 0.6667, 0.1109], ["Ga", 0.3333, 0.1667, 0.1109], ["Ga", 0.5, 0.5, 0.1109], ["Ga", 0.6667, 0.8333, 0.1109], ["Ga", 0.5, 0.0, 0.1109], ["Ga", 0.6667, 0.3333, 0.1109], ["Ga", 0.8333, 0.6667, 0.1109], ["Ga", 0.8333, 0.1667, 0.1109], ["N", 0.1667, 0.6667, 0.1246], ["N", 0.3333, 1.0, 0.1246], ["N", 0.1667, 0.1667, 0.1246], ["N", 0.3333, 0.5, 0.1246], ["N", 0.5, 0.8333, 0.1246], ["N", 0.5, 0.3333, 0.1246], ["N", 0.6667, 0.6667, 0.1246], ["N", 0.8333, 1.0, 0.1246], ["N", 0.6667, 0.1667, 0.1246], ["N", 0.8333, 0.5, 0.1246], ["N", 0.0, 0.8333, 0.1246], ["N", 1.0, 0.3333, 0.1246], ["Ga", 0.1667, 0.6667, 0.1663], ["Ga", 0.3333, 1.0, 0.1663], ["Ga", 0.1667, 0.1667, 0.1663], ["Ga", 0.3333, 0.5, 0.1663], ["Ga", 0.5, 0.8333, 0.1663], ["Ga", 0.5, 0.3333, 0.1663], ["Ga", 0.6667, 0.6667, 0.1663], ["Ga", 0.8333, 1.0, 0.1663], ["Ga", 0.6667, 0.1667, 0.1663], ["Ga", 0.8333, 0.5, 0.1663], ["Ga", 0.0, 0.8333, 0.1663], ["Ga", 1.0, 0.3333, 0.1663], ["N", 0.0, 0.5, 0.18], ["N", 0.1667, 0.8333, 0.18], ["N", 0.0, 0.0, 0.18], ["N", 0.1667, 0.3333, 0.18], ["N", 0.3333, 0.6667, 0.18], ["N", 0.3333, 0.1667, 0.18], ["N", 0.5, 0.5, 0.18], ["N", 0.6667, 0.8333, 0.18], ["N", 0.5, 0.0, 0.18], ["N", 0.6667, 0.3333, 0.18], ["N", 0.8333, 0.6667, 0.18], ["N", 0.8333, 0.1667, 0.18], ["Ga", 0.0, 0.5, 0.2218], ["Ga", 0.1667, 0.8333, 0.2218], ["Ga", 0.0, 0.0, 0.2218], ["Ga", 0.1667, 0.3333, 0.2218], ["Ga", 0.3333, 0.6667, 0.2218], ["Ga", 0.3333, 0.1667, 0.2218], ["Ga", 0.5, 0.5, 0.2218], ["Ga", 0.6667, 0.8333, 0.2218], ["Ga", 0.5, 0.0, 0.2218], ["Ga", 0.6667, 0.3333, 0.2218], ["Ga", 0.8333, 0.6667, 0.2218], ["Ga", 0.8333, 0.1667, 0.2218], ["N", 0.1667, 0.6667, 0.2354], ["N", 0.3333, 1.0, 0.2354], ["N", 0.1667, 0.1667, 0.2354], ["N", 0.3333, 0.5, 0.2354], ["N", 0.5, 0.8333, 0.2354], ["N", 0.5, 0.3333, 0.2354], ["N", 0.6667, 0.6667, 0.2354], ["N", 0.8333, 1.0, 0.2354], ["N", 0.6667, 0.1667, 0.2354], ["N", 0.8333, 0.5, 0.2354], ["N", 0.0, 0.8333, 0.2354], ["N", 1.0, 0.3333, 0.2354], ["H", 0.3333, 1.0, 0.2572], ["H", 0.1667, 0.1667, 0.2572], ["H", 0.3333, 0.5, 0.2572], ["H", 0.5, 0.8333, 0.2572], ["H", 0.6667, 0.6667, 0.2572], ["H", 0.6667, 0.1667, 0.2572], ["H", 0.8333, 0.5, 0.2572], ["H", 0.0, 0.8333, 0.2572], ["H", 1.0, 0.3333, 0.2572], ["O", 0.2642, 0.4404, 0.7391], ["Hf", 0.8471, 0.2682, 0.8197], ["O", 0.0023, 0.8172, 0.9091], ["Hf", 0.1502, 0.1891, 0.8276], ["O", 0.1348, 0.8584, 0.8597], ["O", 0.655, 0.4945, 0.6802], ["O", 0.128, 0.5565, 0.7767], ["O", 0.1881, 0.883, 0.6352], ["O", 0.1288, 0.2926, 0.9596], ["O", 0.1365, 0.8567, 0.7574], ["Ge", 0.0029, 0.7202, 0.7339], ["O", 0.8363, 0.7217, 0.9607], ["O", 0.8937, 0.6242, 0.7618], ["O", 0.3737, 0.7837, 0.7358], ["O", 0.5826, 0.4232, 0.9028], ["O", 0.8353, 0.713, 0.638], ["Hf", 0.329, 0.7432, 0.7764], ["O", 0.1749, 0.3263, 0.6379], ["O", 0.5165, 0.2724, 0.8038], ["O", 0.3424, 0.179, 0.6346], ["O", 0.945, 0.7713, 0.8178], ["Ge", 0.9768, 0.5096, 0.6874], ["Hf", 0.87, 0.8719, 0.9351], ["O", 0.5056, 0.9914, 0.9616], ["Ge", 0.1677, 0.1635, 0.9425], ["O", 0.3567, 0.2608, 0.8499], ["Hf", 0.497, 0.3345, 0.9416], ["Ge", 0.2375, 0.9185, 0.8304], ["Hf", 0.6338, 0.9899, 0.9352], ["Ge", 0.0158, 0.1349, 0.7167], ["O", 0.2183, 0.0429, 0.8087], ["O", 0.5779, 0.92, 0.858], ["Ge", 0.6417, 0.0907, 0.8689], ["O", 0.9773, 0.2933, 0.91], ["Ge", 0.4153, 0.3085, 0.7813], ["O", 0.7293, 0.2154, 0.7854], ["Ge", 0.0197, 0.1621, 0.6558], ["O", 0.0479, 0.0754, 0.9138], ["O", 0.4965, 0.1899, 0.6788], ["O", 0.1189, 0.7826, 0.961], ["O", 0.8258, 0.1718, 0.8586], ["O", 0.5316, 0.5669, 0.6347], ["Hf", 0.029, 0.8259, 0.6637], ["Hf", 0.9349, 0.7963, 0.8648], ["O", 0.7634, 0.0197, 0.806], ["O", 0.4246, 0.6384, 0.7845], ["O", 0.406, 0.027, 0.8431], ["O", 0.1523, 0.2947, 0.8636], ["Ge", 0.5597, 0.6322, 0.7661], ["O", 0.7021, 0.7579, 0.6824], ["O", 0.0171, 0.0105, 0.6405], ["O", 0.1266, 0.2171, 0.687], ["O", 0.0755, 0.4315, 0.6786], ["O", 0.3131, 0.1714, 0.9622], ["Ge", 0.1461, 0.0171, 0.769], ["Ge", 0.0473, 0.7041, 0.9288], ["O", 0.4163, 0.3359, 0.7133], ["Ge", 0.2301, 0.4834, 0.6597], ["O", 0.2894, 0.5146, 0.909], ["O", 0.4763, 0.9333, 0.7887], ["O", 0.494, 0.8015, 0.9129], ["Ge", 0.7565, 0.5587, 0.9011], ["Ge", 0.653, 0.0351, 0.7808], ["O", 0.2603, 0.6129, 0.6355], ["O", 0.0316, 0.2789, 0.8092], ["O", 0.3255, 0.1556, 0.7595], ["Ge", 0.4762, 0.2076, 0.8383], ["O", 0.5022, 0.4864, 0.9613], ["Hf", 0.3498, 0.1363, 0.7137], ["O", 0.3727, 0.533, 0.6818], ["Ge", 0.7031, 0.9122, 0.674], ["Ge", 0.5189, 0.9399, 0.7244], ["O", 0.9903, 0.2315, 0.7426], ["Ge", 0.3206, 0.6699, 0.9253], ["Hf", 0.9616, 0.1436, 0.8848], ["O", 0.9694, 0.7951, 0.7046], ["O", 0.5715, 0.9317, 0.6896], ["O", 0.2674, 0.3189, 0.7926], ["O", 0.0288, 0.0131, 0.9629], ["O", 0.5426, 0.6395, 0.7289], ["O", 0.0198, 0.4743, 0.9604], ["O", 0.877, 0.0438, 0.6884], ["O", 0.1865, 0.697, 0.9116], ["O", 0.3422, 0.6656, 0.9611], ["O", 0.015, 0.0356, 0.7863], ["Ge", 0.6706, 0.6268, 0.658], ["O", 0.7088, 0.3533, 0.6363], ["O", 0.834, 0.5922, 0.8672], ["Hf", 0.8384, 0.8863, 0.8091], ["O", 0.7088, 0.8791, 0.9585], ["O", 0.8275, 0.1689, 0.9595], ["O", 0.6203, 0.112, 0.9044], ["O", 0.4663, 0.0629, 0.7281], ["O", 0.2378, 0.9906, 0.6822], ["O", 0.8791, 0.5481, 0.9236], ["Hf", 0.3432, 0.4092, 0.8841], ["Hf", 0.1301, 0.377, 0.7698], ["O", 0.6436, 0.2342, 0.8488], ["O", 0.8053, 0.3674, 0.6917], ["O", 0.741, 0.7167, 0.9027], ["O", 0.5412, 0.4643, 0.7673], ["O", 0.6864, 0.9068, 0.6373], ["O", 0.0513, 0.6037, 0.7191], ["O", 0.9087, 0.4654, 0.8186], ["O", 0.4731, 0.0009, 0.6379], ["O", 0.004, 0.6356, 0.6617], ["O", 0.6685, 0.9868, 0.7456], ["Ge", 0.9822, 0.3162, 0.9462], ["O", 0.783, 0.9694, 0.9028], ["Hf", 0.9938, 0.6382, 0.7979], ["Hf", 0.6136, 0.7802, 0.8781], ["Ge", 0.4012, 0.4843, 0.7154], ["O", 0.3089, 0.2709, 0.9166], ["O", 0.7174, 0.7587, 0.7795], ["O", 0.7586, 0.8042, 0.8477], ["O", 0.4818, 0.5877, 0.8666], ["Ge", 0.3566, 0.0475, 0.6518], ["O", 0.1132, 0.0596, 0.7309], ["Ge", 0.6588, 0.3414, 0.6714], ["O", 0.2066, 0.7755, 0.8086], ["O", 0.6343, 0.307, 0.9612], ["O", 0.9947, 0.0276, 0.8484], ["O", 0.8944, 0.1889, 0.6392]]}, "structure_after_r2scan": {"lattice_angstrom": [[9.567, 5.524, 0.0], [-9.567, 5.524, 0.0], [0.0, 0.0, 46.842]], "sites_fractional": [["Ga", 0.0038, 0.5068, 0.594], ["Ga", 0.1749, 0.8433, 0.5973], ["Ga", 0.0037, 0.0031, 0.5997], ["Ga", 0.172, 0.3375, 0.598], ["Ga", 0.3326, 0.6645, 0.5999], ["Ga", 0.3367, 0.1726, 0.5969], ["Ga", 0.5078, 0.5081, 0.598], ["Ga", 0.6701, 0.8419, 0.6008], ["Ga", 0.5, 0.0017, 0.6001], ["Ga", 0.6677, 0.3333, 0.5992], ["Ga", 0.835, 0.6743, 0.5989], ["Ga", 0.8393, 0.1684, 0.6016], ["N", 0.1701, 0.6734, 0.5848], ["N", 0.3393, 0.0068, 0.5834], ["N", 0.1666, 0.1695, 0.5848], ["N", 0.3373, 0.502, 0.5849], ["N", 0.4987, 0.8329, 0.5867], ["N", 0.5064, 0.3406, 0.5848], ["N", 0.6728, 0.6775, 0.5848], ["N", 0.8386, 0.0045, 0.5857], ["N", 0.6724, 0.1674, 0.5867], ["N", 0.8357, 0.5063, 0.5857], ["N", 0.0032, 0.8375, 0.5855], ["N", 0.0038, 0.3391, 0.5857], ["Ga", 0.1685, 0.6687, 0.5429], ["Ga", 0.3349, 0.0011, 0.5429], ["Ga", 0.1661, 0.1663, 0.5434], ["Ga", 0.334, 0.5004, 0.5435], ["Ga", 0.5001, 0.8335, 0.5445], ["Ga", 0.5009, 0.3345, 0.5434], ["Ga", 0.6676, 0.669, 0.5436], ["Ga", 0.8339, 0.0003, 0.5442], ["Ga", 0.6674, 0.166, 0.5445], ["Ga", 0.8324, 0.5009, 0.5433], ["Ga", 0.0001, 0.8343, 0.5437], ["Ga", 0.9998, 0.3324, 0.5434], ["N", 0.0, 0.5, 0.5299], ["N", 0.1667, 0.8333, 0.5299], ["N", 0.0, 0.0, 0.5299], ["N", 0.1667, 0.3333, 0.5299], ["N", 0.3333, 0.6667, 0.5299], ["N", 0.3333, 0.1667, 0.5299], ["N", 0.5, 0.5, 0.5299], ["N", 0.6667, 0.8333, 0.5299], ["N", 0.5, 0.0, 0.5299], ["N", 0.6667, 0.3333, 0.5299], ["N", 0.8333, 0.6667, 0.5299], ["N", 0.8333, 0.1667, 0.5299], ["Ga", 0.0, 0.5, 0.4881], ["Ga", 0.1667, 0.8333, 0.4881], ["Ga", 0.0, 0.0, 0.4881], ["Ga", 0.1667, 0.3333, 0.4881], ["Ga", 0.3333, 0.6667, 0.4881], ["Ga", 0.3333, 0.1667, 0.4881], ["Ga", 0.5, 0.5, 0.4881], ["Ga", 0.6667, 0.8333, 0.4881], ["Ga", 0.5, 0.0, 0.4881], ["Ga", 0.6667, 0.3333, 0.4881], ["Ga", 0.8333, 0.6667, 0.4881], ["Ga", 0.8333, 0.1667, 0.4881], ["N", 0.1667, 0.6667, 0.4744], ["N", 0.3333, 1.0, 0.4744], ["N", 0.1667, 0.1667, 0.4744], ["N", 0.3333, 0.5, 0.4744], ["N", 0.5, 0.8333, 0.4744], ["N", 0.5, 0.3333, 0.4744], ["N", 0.6667, 0.6667, 0.4744], ["N", 0.8333, 1.0, 0.4744], ["N", 0.6667, 0.1667, 0.4744], ["N", 0.8333, 0.5, 0.4744], ["N", 0.0, 0.8333, 0.4744], ["N", 1.0, 0.3333, 0.4744], ["Ga", 0.1667, 0.6667, 0.4327], ["Ga", 0.3333, 1.0, 0.4327], ["Ga", 0.1667, 0.1667, 0.4327], ["Ga", 0.3333, 0.5, 0.4327], ["Ga", 0.5, 0.8333, 0.4327], ["Ga", 0.5, 0.3333, 0.4327], ["Ga", 0.6667, 0.6667, 0.4327], ["Ga", 0.8333, 1.0, 0.4327], ["Ga", 0.6667, 0.1667, 0.4327], ["Ga", 0.8333, 0.5, 0.4327], ["Ga", 0.0, 0.8333, 0.4327], ["Ga", 1.0, 0.3333, 0.4327], ["N", 0.0, 0.5, 0.419], ["N", 0.1667, 0.8333, 0.419], ["N", 0.0, 0.0, 0.419], ["N", 0.1667, 0.3333, 0.419], ["N", 0.3333, 0.6667, 0.419], ["N", 0.3333, 0.1667, 0.419], ["N", 0.5, 0.5, 0.419], ["N", 0.6667, 0.8333, 0.419], ["N", 0.5, 0.0, 0.419], ["N", 0.6667, 0.3333, 0.419], ["N", 0.8333, 0.6667, 0.419], ["N", 0.8333, 0.1667, 0.419], ["Ga", 0.0, 0.5, 0.3772], ["Ga", 0.1667, 0.8333, 0.3772], ["Ga", 0.0, 0.0, 0.3772], ["Ga", 0.1667, 0.3333, 0.3772], ["Ga", 0.3333, 0.6667, 0.3772], ["Ga", 0.3333, 0.1667, 0.3772], ["Ga", 0.5, 0.5, 0.3772], ["Ga", 0.6667, 0.8333, 0.3772], ["Ga", 0.5, 0.0, 0.3772], ["Ga", 0.6667, 0.3333, 0.3772], ["Ga", 0.8333, 0.6667, 0.3772], ["Ga", 0.8333, 0.1667, 0.3772], ["N", 0.1667, 0.6667, 0.3635], ["N", 0.3333, 1.0, 0.3635], ["N", 0.1667, 0.1667, 0.3635], ["N", 0.3333, 0.5, 0.3635], ["N", 0.5, 0.8333, 0.3635], ["N", 0.5, 0.3333, 0.3635], ["N", 0.6667, 0.6667, 0.3635], ["N", 0.8333, 1.0, 0.3635], ["N", 0.6667, 0.1667, 0.3635], ["N", 0.8333, 0.5, 0.3635], ["N", 0.0, 0.8333, 0.3635], ["N", 1.0, 0.3333, 0.3635], ["H", 0.3333, 1.0, 0.3418], ["H", 0.1667, 0.1667, 0.3418], ["H", 0.3333, 0.5, 0.3418], ["H", 0.5, 0.8333, 0.3418], ["H", 0.6667, 0.6667, 0.3418], ["H", 0.6667, 0.1667, 0.3418], ["H", 0.8333, 0.5, 0.3418], ["H", 0.0, 0.8333, 0.3418], ["H", 1.0, 0.3333, 0.3418], ["Ga", 0.9994, 0.496, 0.9993], ["Ga", 0.1559, 0.8214, 0.9987], ["Ga", 1.0, 0.996, 0.0026], ["Ga", 0.1626, 0.3279, 0.0012], ["Ga", 0.3307, 0.6637, 0.9995], ["Ga", 0.3285, 0.1606, 0.0026], ["Ga", 0.4974, 0.4965, 0.0001], ["Ga", 0.6664, 0.8309, 0.9984], ["Ga", 0.4951, 0.9943, 0.0004], ["Ga", 0.6625, 0.3272, 0.9995], ["Ga", 0.8308, 0.6678, 0.9985], ["Ga", 0.826, 0.1592, 0.0009], ["N", 0.1639, 0.661, 0.0137], ["N", 0.3252, 0.9904, 0.0129], ["N", 0.1644, 0.1648, 0.0151], ["N", 0.3288, 0.4949, 0.0132], ["N", 0.4995, 0.8286, 0.0134], ["N", 0.4965, 0.3285, 0.0146], ["N", 0.6628, 0.6645, 0.0133], ["N", 0.8318, 0.9965, 0.0139], ["N", 0.6626, 0.1617, 0.0142], ["N", 0.8317, 0.4986, 0.0117], ["N", 0.9972, 0.8289, 0.0147], ["N", 0.9952, 0.327, 0.0137], ["Ga", 0.1665, 0.6661, 0.0551], ["Ga", 0.3319, 0.9978, 0.055], ["Ga", 0.1664, 0.1669, 0.0563], ["Ga", 0.3331, 0.4997, 0.0551], ["Ga", 0.5005, 0.8324, 0.0549], ["Ga", 0.5001, 0.3333, 0.0556], ["Ga", 0.6665, 0.667, 0.0548], ["Ga", 0.8325, 0.9993, 0.0554], ["Ga", 0.666, 0.1663, 0.0555], ["Ga", 0.8332, 0.5004, 0.0543], ["Ga", 0.9998, 0.8321, 0.0556], ["Ga", 0.9993, 0.3327, 0.0554], ["N", 0.0, 0.5, 0.0691], ["N", 0.1667, 0.8333, 0.0691], ["N", 0.0, 0.0, 0.0691], ["N", 0.1667, 0.3333, 0.0691], ["N", 0.3333, 0.6667, 0.0691], ["N", 0.3333, 0.1667, 0.0691], ["N", 0.5, 0.5, 0.0691], ["N", 0.6667, 0.8333, 0.0691], ["N", 0.5, 0.0, 0.0691], ["N", 0.6667, 0.3333, 0.0691], ["N", 0.8333, 0.6667, 0.0691], ["N", 0.8333, 0.1667, 0.0691], ["Ga", 0.0, 0.5, 0.1109], ["Ga", 0.1667, 0.8333, 0.1109], ["Ga", 0.0, 0.0, 0.1109], ["Ga", 0.1667, 0.3333, 0.1109], ["Ga", 0.3333, 0.6667, 0.1109], ["Ga", 0.3333, 0.1667, 0.1109], ["Ga", 0.5, 0.5, 0.1109], ["Ga", 0.6667, 0.8333, 0.1109], ["Ga", 0.5, 0.0, 0.1109], ["Ga", 0.6667, 0.3333, 0.1109], ["Ga", 0.8333, 0.6667, 0.1109], ["Ga", 0.8333, 0.1667, 0.1109], ["N", 0.1667, 0.6667, 0.1246], ["N", 0.3333, 1.0, 0.1246], ["N", 0.1667, 0.1667, 0.1246], ["N", 0.3333, 0.5, 0.1246], ["N", 0.5, 0.8333, 0.1246], ["N", 0.5, 0.3333, 0.1246], ["N", 0.6667, 0.6667, 0.1246], ["N", 0.8333, 1.0, 0.1246], ["N", 0.6667, 0.1667, 0.1246], ["N", 0.8333, 0.5, 0.1246], ["N", 0.0, 0.8333, 0.1246], ["N", 1.0, 0.3333, 0.1246], ["Ga", 0.1667, 0.6667, 0.1663], ["Ga", 0.3333, 1.0, 0.1663], ["Ga", 0.1667, 0.1667, 0.1663], ["Ga", 0.3333, 0.5, 0.1663], ["Ga", 0.5, 0.8333, 0.1663], ["Ga", 0.5, 0.3333, 0.1663], ["Ga", 0.6667, 0.6667, 0.1663], ["Ga", 0.8333, 1.0, 0.1663], ["Ga", 0.6667, 0.1667, 0.1663], ["Ga", 0.8333, 0.5, 0.1663], ["Ga", 0.0, 0.8333, 0.1663], ["Ga", 1.0, 0.3333, 0.1663], ["N", 0.0, 0.5, 0.18], ["N", 0.1667, 0.8333, 0.18], ["N", 0.0, 0.0, 0.18], ["N", 0.1667, 0.3333, 0.18], ["N", 0.3333, 0.6667, 0.18], ["N", 0.3333, 0.1667, 0.18], ["N", 0.5, 0.5, 0.18], ["N", 0.6667, 0.8333, 0.18], ["N", 0.5, 0.0, 0.18], ["N", 0.6667, 0.3333, 0.18], ["N", 0.8333, 0.6667, 0.18], ["N", 0.8333, 0.1667, 0.18], ["Ga", 0.0, 0.5, 0.2218], ["Ga", 0.1667, 0.8333, 0.2218], ["Ga", 0.0, 0.0, 0.2218], ["Ga", 0.1667, 0.3333, 0.2218], ["Ga", 0.3333, 0.6667, 0.2218], ["Ga", 0.3333, 0.1667, 0.2218], ["Ga", 0.5, 0.5, 0.2218], ["Ga", 0.6667, 0.8333, 0.2218], ["Ga", 0.5, 0.0, 0.2218], ["Ga", 0.6667, 0.3333, 0.2218], ["Ga", 0.8333, 0.6667, 0.2218], ["Ga", 0.8333, 0.1667, 0.2218], ["N", 0.1667, 0.6667, 0.2354], ["N", 0.3333, 1.0, 0.2354], ["N", 0.1667, 0.1667, 0.2354], ["N", 0.3333, 0.5, 0.2354], ["N", 0.5, 0.8333, 0.2354], ["N", 0.5, 0.3333, 0.2354], ["N", 0.6667, 0.6667, 0.2354], ["N", 0.8333, 1.0, 0.2354], ["N", 0.6667, 0.1667, 0.2354], ["N", 0.8333, 0.5, 0.2354], ["N", 0.0, 0.8333, 0.2354], ["N", 1.0, 0.3333, 0.2354], ["H", 0.3333, 1.0, 0.2572], ["H", 0.1667, 0.1667, 0.2572], ["H", 0.3333, 0.5, 0.2572], ["H", 0.5, 0.8333, 0.2572], ["H", 0.6667, 0.6667, 0.2572], ["H", 0.6667, 0.1667, 0.2572], ["H", 0.8333, 0.5, 0.2572], ["H", 0.0, 0.8333, 0.2572], ["H", 1.0, 0.3333, 0.2572], ["O", 0.2567, 0.435, 0.7397], ["Hf", 0.839, 0.2606, 0.8204], ["O", 0.9921, 0.8037, 0.9092], ["Hf", 0.1438, 0.1832, 0.828], ["O", 0.1284, 0.8506, 0.86], ["O", 0.6563, 0.4947, 0.6817], ["O", 0.1191, 0.5493, 0.7772], ["O", 0.1873, 0.8826, 0.6356], ["O", 0.1219, 0.2833, 0.96], ["O", 0.1297, 0.8524, 0.7574], ["Ge", 0.9969, 0.7172, 0.7338], ["O", 0.8303, 0.7151, 0.9614], ["O", 0.8861, 0.6203, 0.7615], ["O", 0.3681, 0.7779, 0.7366], ["O", 0.57, 0.4151, 0.9026], ["O", 0.832, 0.7115, 0.6386], ["Hf", 0.321, 0.7356, 0.777], ["O", 0.172, 0.325, 0.6383], ["O", 0.5093, 0.2643, 0.8041], ["O", 0.3402, 0.1785, 0.6352], ["O", 0.9371, 0.7619, 0.8183], ["Ge", 0.9743, 0.5086, 0.6872], ["Hf", 0.8623, 0.8631, 0.9356], ["O", 0.5009, 0.9833, 0.962], ["Ge", 0.1609, 0.1539, 0.9427], ["O", 0.3517, 0.2534, 0.8502], ["Hf", 0.4889, 0.3248, 0.9418], ["Ge", 0.2293, 0.9105, 0.8303], ["Hf", 0.6275, 0.9815, 0.9354], ["Ge", 0.0078, 0.129, 0.717], ["O", 0.2112, 0.0355, 0.8088], ["O", 0.5707, 0.9122, 0.8585], ["Ge", 0.6355, 0.0828, 0.8693], ["O", 0.9721, 0.2846, 0.9103], ["Ge", 0.4092, 0.3023, 0.7816], ["O", 0.7212, 0.2079, 0.7861], ["Ge", 0.0163, 0.1609, 0.656], ["O", 0.0392, 0.0644, 0.9141], ["O", 0.4944, 0.1896, 0.6797], ["O", 0.1083, 0.7697, 0.9614], ["O", 0.8196, 0.1646, 0.8594], ["O", 0.5273, 0.5558, 0.6356], ["Hf", 0.0264, 0.8243, 0.6638], ["Hf", 0.9288, 0.7877, 0.865], ["O", 0.7568, 0.0137, 0.8069], ["O", 0.4143, 0.6293, 0.7857], ["O", 0.3966, 0.0186, 0.8436], ["O", 0.1471, 0.2848, 0.8645], ["Ge", 0.5509, 0.6259, 0.7672], ["O", 0.6946, 0.7521, 0.6832], ["O", 0.0148, 0.0098, 0.6407], ["O", 0.1196, 0.2152, 0.6876], ["O", 0.0744, 0.4317, 0.6789], ["O", 0.3077, 0.1643, 0.9628], ["Ge", 0.14, 0.0127, 0.7691], ["Ge", 0.0374, 0.6909, 0.9292], ["O", 0.4104, 0.3323, 0.7145], ["Ge", 0.2286, 0.4827, 0.66], ["O", 0.2855, 0.5032, 0.9098], ["O", 0.47, 0.9234, 0.7899], ["O", 0.4863, 0.7918, 0.9135], ["Ge", 0.7456, 0.5508, 0.9016], ["Ge", 0.646, 0.0276, 0.7815], ["O", 0.2628, 0.6138, 0.636], ["O", 0.0259, 0.2743, 0.81], ["O", 0.3203, 0.1491, 0.7598], ["Ge", 0.4692, 0.1987, 0.8383], ["O", 0.4953, 0.4766, 0.9616], ["Hf", 0.3466, 0.1332, 0.7142], ["O", 0.3691, 0.5304, 0.6825], ["Ge", 0.6975, 0.9068, 0.6745], ["Ge", 0.5127, 0.9333, 0.7249], ["O", 0.982, 0.2226, 0.7434], ["Ge", 0.3128, 0.6583, 0.9255], ["Hf", 0.956, 0.1353, 0.8851], ["O", 0.9654, 0.793, 0.7043], ["O", 0.5662, 0.9261, 0.6902], ["O", 0.2593, 0.3097, 0.7927], ["O", 0.0243, 0.0042, 0.9633], ["O", 0.5347, 0.634, 0.7301], ["O", 0.013, 0.4668, 0.9604], ["O", 0.8709, 0.0383, 0.6887], ["O", 0.1754, 0.6811, 0.9121], ["O", 0.3332, 0.6543, 0.9614], ["O", 0.0071, 0.0274, 0.7866], ["Ge", 0.6673, 0.6225, 0.6587], ["O", 0.7041, 0.357, 0.6367], ["O", 0.8242, 0.584, 0.868], ["Hf", 0.8323, 0.8799, 0.8099], ["O", 0.7038, 0.8734, 0.9591], ["O", 0.8222, 0.1619, 0.96], ["O", 0.614, 0.1046, 0.9047], ["O", 0.4598, 0.0561, 0.7287], ["O", 0.2352, 0.9888, 0.6827], ["O", 0.866, 0.5371, 0.9243], ["Hf", 0.3406, 0.4004, 0.8843], ["Hf", 0.1215, 0.3697, 0.7704], ["O", 0.636, 0.2247, 0.8491], ["O", 0.8041, 0.3646, 0.6915], ["O", 0.7275, 0.7059, 0.9043], ["O", 0.537, 0.4606, 0.7692], ["O", 0.6815, 0.9014, 0.6378], ["O", 0.0465, 0.6018, 0.7191], ["O", 0.8997, 0.4577, 0.819], ["O", 0.4732, 0.0031, 0.6384], ["O", 0.0024, 0.6342, 0.6614], ["O", 0.6613, 0.9794, 0.7464], ["Ge", 0.977, 0.3085, 0.9464], ["O", 0.7764, 0.9612, 0.9033], ["Hf", 0.9847, 0.6286, 0.7976], ["Hf", 0.6055, 0.7711, 0.8785], ["Ge", 0.394, 0.4798, 0.7162], ["O", 0.3001, 0.2592, 0.9167], ["O", 0.7072, 0.7532, 0.7809], ["O", 0.7535, 0.798, 0.8487], ["O", 0.475, 0.5801, 0.8666], ["Ge", 0.3542, 0.0466, 0.6522], ["O", 0.1074, 0.0564, 0.7312], ["Ge", 0.6564, 0.3407, 0.672], ["O", 0.1971, 0.7666, 0.8088], ["O", 0.6259, 0.2987, 0.9617], ["O", 0.9881, 0.0202, 0.8483], ["O", 0.8902, 0.1869, 0.6395]]}, "definitions": "The barrier for holes is the channel's valence edge less the insulator's, and that for electrons is the insulator's conduction edge less the channel's. By our own rule, the glass's valence edge passes over one filled level for every 20 anions, which in oxides usually puts it 0.2 to 0.7 eV under the highest, and with nitrogen can put it further. Its conduction edge passes over up to as many empty levels that are spread over fewer than ten atoms.", "run_times": ["r²SCAN and HSE06 on the channel's crystal (4 atoms): 11 s on 16 vCPUs (Intel Xeon).", "melt, quench and vibrations of the glass with PET-MAD, 6 runs (105 atoms): 1,406 to 3,034 s each on 4 vCPUs (AMD EPYC).", "r²SCAN relaxation of the glass in the DFT code, 6 runs (105 atoms): 197 to 761 s each on 16 vCPUs (Intel Xeon).", "levels of the glass in the DFT code, once with HSE06 and twice with dielectric-dependent PBE0, 6 runs (105 atoms): 681 to 1,047 s each on 16 vCPUs (Intel Xeon).", "melt and quench of the insulator on the channel with PET-MAD, 10 runs (291 atoms): 1,148 to 2,631 s each on 16 vCPUs (AMD EPYC).", "r²SCAN relaxation of the stack in the DFT code, 10 runs (381 atoms): 416 to 1,495 s each on 16 vCPUs (Intel Xeon)."]}